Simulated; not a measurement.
{"formula": "PbUO4", "space_group": "Pbcm", "property": "point defect", "of": {"defect": "Nb on U's site"}, "method": {"name": "HSE06 supercell at one k-point, with the atoms held where r²SCAN left them after a search in PBEsol, and corrected for its size", "program": "VASP 6.6.1, with our DFT code for the band gap and the permittivities, and pydefect 0.10.1 for the correction", "known_error": "Only two deep acceptors' levels were checked, which were 0.06 and 0.13 eV deeper than measured; it binds localised holes less deeply than our study in r²SCAN, by up to 2 eV in the widest gaps."}, "notes": ["Charges from +1 to −1 were calculated, in a supercell of 48 atoms whose images lie 9.7 Å apart. There, at one mean-value k-point, away from Γ, VASP relaxed nine defect structures with PBEsol, and then, with r²SCAN, the best at each charge that the defect held. A relaxation stops, often at its first step in the second functional, once it is predicted to gain under 4 meV more in the first or 8 meV in the second, and that gain is counted. One that runs out of steps may have up to 50 meV left. The size correction (after Kumagai and Oba) uses a static permittivity of 24 to 52 by axis.", "Where Nb has a partly filled d or f shell, its levels are less sure, since its structures and spins come from semilocal functionals, and a hybrid too can misplace such a shell. Much of the conduction-band bottom lies on U, whose 5f levels r²SCAN misplaces, so the defect's levels are less sure than usual.", "This Nb has no valence electron left to give once the defect's charge is −1, so at +1 the further holes are on the host's atoms. Only the nearest neighbours are listed, so longer bonds may be left out.", "In such a compound of Pb, HSE06's gap may be too wide as well as too narrow, and the levels' depths err with it.", "The remaining notes are on the crystal's structure and ground state.", "Where empty 5f levels set the gap, that in r²SCAN can be far narrower than a hybrid functional's, and we haven't tested it against measurement.", "With spin–orbit coupling a gap in r²SCAN is usually too narrow, so it needn't be nearer the real one than the gap without."], "caution": "Some of these results are doubtful; see the notes after them.", "values": {"host_band_gap_eV": 3.14, "stable_charges": null, "transition_levels": [{"charges": "+1/-1", "above_valence_band_eV": null, "below_conduction_band_eV": null}]}, "structure": {"cell": {"a": 5.586, "b": 7.98, "c": 8.248}, "sites": [["Pb", "4d", 0.4947, 0.2049, 0.25], ["U", "4a", 0, 0, 0], ["O", "4c", 0.8425, 0.25, 0], ["O", "4d", 0.1357, 0.0395, 0.25], ["O", "8e", 0.2963, 0.0863, 0.5782]], "relaxed_in": "r²SCAN", "starting_structure": "a calculated one from the Materials Project"}, "ground_state": {"method": "r²SCAN", "program": "our DFT code", "energy_above_hull_meV_per_atom": 0, "magnetic_order": "none"}, "notes_on_the_results": {"notes": ["VASP then ran HSE06 on three of the defect's structures and on the perfect cell, with the atoms held. Those are the states that were stable in r²SCAN or might become so, with any other spin that lay lowest in PBEsol but that neither of the two could hold, and the hybrid hasn't tested any other charge. The valence-band top is the perfect cell's highest level, moved by r²SCAN's step from its k-point to the true top, and the gap of 3.1 eV is HSE06's by our DFT code. These values leave out spin–orbit coupling, which narrows the ground state's gap by 0.31 eV.", "The study in r²SCAN has these doubts. At a charge of +1, but for the move of the valence-band top to HSE06's, holes are bound hardly more deeply than in the perfect crystal, if at all, and may lie on the host. So that charge isn't counted. The charge 0 misses being stable by 0.25 eV. But its hole is taken to move with the valence-band top from r²SCAN to HSE06, which adds 0.54 eV, while those at +1 aren't, in much the same structure. So it may be stable, and its energy and levels aren't settled. Whether a charge more positive than 0 is stable isn't known, since that turns on an energy that this method can't give. The hybrid ran only on its structures, so a level beside a charge of +1 isn't settled here either.", "As the Fermi level rises through the gap, the defect's charge seems to go from +1 to −1. (+1/−1) isn't settled, and came out 0.47 eV above the valence-band top and 2.67 eV below the conduction-band bottom. It takes more than one electron at once (negative U), and there the charge 0 lies 0.31 eV higher.", "Counting from the valence-band top, the study from r²SCAN's energies, in the same gap, has (+1/−1) at 0.42 eV. Not all of that study's levels are settled.", "At a charge of −1, it has 6 O at 1.97 to 2.08 Å, where U had 6 O at 1.90 to 2.22 Å. At a charge of +1, it has 6 O at 1.88 to 2.34 Å, where U had 6 O at 1.90 to 2.22 Å, and one Pb atom has moved 1.0 Å off its site.", "At a charge of +1, HSE06 leaves a force of 0.8 eV/Å, net of any in the perfect cell, on an atom, so that state might gain up to some tenths of an eV by relaxing."]}, "run_times": {"this_property": ["Our DFT code, r²SCAN single point (24 atoms, 24 k-points): 27 s on 4 vCPUs (AMD EPYC).", "Our DFT code, HSE06 single point (24 atoms, 36 k-points): 97 s on 16 vCPUs (AMD EPYC).", "Our DFT code, r²SCAN single point with band energies (24 atoms, 54 k-points, bands at 4 k-points): 12 s on 4 vCPUs (AMD EPYC).", "Our DFT code, r²SCAN DFPT Γ-point phonons, permittivity and Born charges with their ground state (24 atoms, 48 k-points, 192-point k-mesh for the field's response in a reduced basis): 17 min on 16 vCPUs (AMD EPYC).", "pydefect, finite-size charge corrections, 17 runs: 2 to 3 s each on 4 vCPUs, summing to 36 s.", "Its runs, timed or not, include those on the perfect crystal, and the semilocal search for the defect's structures."]}}